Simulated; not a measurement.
{"conductor": "RuAl (CsCl type)", "boundary": "Σ5 (210)[001] symmetric tilt boundary", "disorientation_deg": 36.9, "guest": "Al in place of Ru", "series": ["The resistance that guests add to the Σ5 (210)[001] symmetric tilt boundary of RuAl (CsCl type)", "The resistance that Al adds to conductors' grain boundaries"], "method": "Landauer transmission at zero bias between two semi-infinite perfect crystals, from plane-wave PAW DFT in our DFT code, in r²SCAN, PBEsol and LAK (the meta-GGA of Lebeda, Aschebrock and Kümmel), all on one structure. The junction's potential comes from a slab of 158 atoms, with about 15 Å or more of each crystal, k-points that span 38 Å or more, a Gaussian smearing of 0.1 eV and no search for lower electronic states. Each crystal's potential comes from a bulk run of its own. The plane waves fade out smoothly around 450 eV in r²SCAN, 360 eV in PBEsol and 570 eV in LAK. The conductance per area, G, is averaged over the electrons' energies at 300 K, with the atoms at rest, and is summed over 708 inequivalent k-points in r²SCAN, which the program refined. With G₁ and G₂ the perfect crystals' ballistic conductances, the specific resistance is 1/G − (1/G₁ + 1/G₂)/2, a formula that takes the arriving electrons' directions to be randomised. 1 fΩ m² is 10⁻¹⁵ Ω m². Those sizes and methods are of the cell with 2.51 guests per nm². The clean boundary has the same cutoffs, in its own repeat.", "structure_found_by": "The clean boundary is flat, ordered and at 0 K. 1,671 trials on interatomic potentials, ranked by the learned potential PET-MAD, proposed its forms, at the crystal's own composition. r²SCAN relaxed the best in a periodic bicrystal, whose boundaries are about 12 Å apart, and this is the lowest that ended soundly, or the simplest that ties with it. It was then set between two perfect crystals at r²SCAN's lattice, which were held at the offset of that bicrystal's grains, and r²SCAN relaxed the 24 Å between them again, in a slab with about 7 Å or more of each. At 0.84 guests per nm², a learned potential proposed the guest's sites, r²SCAN relaxed 5 of them, and the lowest sound one was taken. Each denser cell starts from that site in a smaller repeat, with no new search, so it needn't be the lowest form at its coverage, and whether it would form wasn't calculated. Every cell was relaxed as a bicrystal with guests at one of its two boundaries, whose grains could part and slide, and then between perfect crystals as the clean one was. The guests are an ordered array, and not a random one. The dilute guest had no moment over 0.1 μB, so no cell has spin.", "tests": "On 15 ordered grain boundaries in 11 conductors, 25 Å of each crystal in the slab changed the resistance by at most 0.5%. Relaxing a region about 10 Å thicker around each of those boundaries changed its resistance by at most 2%. As a second code, SIESTA with TBtrans repeated 200 of our smaller ordered boundaries in PBEsol, on the same structures and by the same formula. Of those, 95 had a guest, and 183 were drawn at random. It gave no result on 2 more. Our DFT code's whole resistance differed from SIESTA's by a median 1.3%, and by at most 20%. In seven null tests, in which the guest was the host's own atom in a shaken supercell, the resistance came within 1.5% of the clean boundary's, and our margin for a real change is twice that. Without the refined run, what the guests add in the main method moved by a median 0.2% of the clean boundary's resistance, and by at most 3%, in 51 cells of 19 cases. A null test at copper's coherent twin was then 3.6% off, so without that run the margin is 7% at a boundary that reflects under a tenth.", "lab_check": "We found no usable measurement of what a known amount of an impurity adds to a boundary's resistance. On elemental metals' clean boundaries this method missed its lab check, as in earlier studies, since real polycrystals resisted up to several times as much.", "the_dilute_site": {"about": "In r²SCAN, PBEsol and RPBE, on r²SCAN's structures, scaled to each method's lattice, at a fixed length and at 0 K. A negative energy favours the boundary over the guest's lowest such site in the bulk. That form was also relaxed in a larger cell, of 432 sites, and these energies count from there. In 20 tests, twice the area moved such an energy by about 0.04 eV on average (3 to 6% of the mean size), and by 0.2 eV at most. The lab check above isn't of these energies.", "sort": "in place of Ru", "distance_from_the_boundary's_plane_A": 0.89, "segregation_energy_eV": {"r²SCAN": -1.48, "PBEsol": -1.54, "RPBE": -1.44}}, "by_coverage": [{"guests_per_nm2": 0.84, "guests'_spacing_along_their_rows_and_between_those_A": [8.9, 13.3], "doubts": ["Some of these results are doubtful; see the notes after them."], "results": {"r²SCAN": {"specific_resistance_fOhm_m2": 2.19, "conductance_per_fOhm_m2": 0.3405, "perfect_crystal's_ballistic_conductance_per_fOhm_m2": 1.34, "percent_of_channels_reflected": 74.5, "program's_estimate_of_the_k_sum's_error_in_the_conductance_percent": 0.8}, "PBEsol": {"specific_resistance_fOhm_m2": 2.05, "conductance_per_fOhm_m2": 0.358, "perfect_crystal's_ballistic_conductance_per_fOhm_m2": 1.34, "percent_of_channels_reflected": 73.2, "program's_estimate_of_the_k_sum's_error_in_the_conductance_percent": 0.9}, "LAK": {"specific_resistance_fOhm_m2": 2.38, "conductance_per_fOhm_m2": 0.3193, "perfect_crystal's_ballistic_conductance_per_fOhm_m2": 1.33, "percent_of_channels_reflected": 76.0, "program's_estimate_of_the_k_sum's_error_in_the_conductance_percent": 0.8}}, "clean_boundary's_specific_resistance_fOhm_m2": {"r²SCAN": 1.81, "PBEsol": 1.7, "LAK": 1.95}, "added_resistance_fOhm_m2": {"r²SCAN": 0.38, "PBEsol": 0.35, "LAK": 0.43}, "added_as_percent_of_the_clean": {"r²SCAN": 21, "PBEsol": 20, "LAK": 22}, "agreement": "All 3 methods with a value have it raise the resistance, by 20% to 22%.", "in_r²SCAN": {"guest's_neighbours_within_1.25_times_its_shortest_bonds_A": {"Ru": [2.47, 2.47, 2.6, 2.6, 2.72, 2.72], "Al": [2.55, 2.81, 2.95, 2.96]}, "widening_over_the_clean_boundary_A": -0.02, "grains'_slide_from_the_start_A": 0.05, "largest_change_in_a_distance_under_3.5_A_from_the_start_A": 0.04, "guest's_Bader_charge_e": "left out, as the program doubted its basins"}, "notes_on_the_results": {"doubts": ["In r²SCAN and PBEsol and LAK this cell or the clean one lacks the second, refined self-consistent run, so their difference is less sure.", "In the transmission's longer slab r²SCAN leaves a force of 0.16 eV/Å on a relaxed atom."]}}, {"guests_per_nm2": 2.51, "guests'_spacing_along_their_rows_and_between_those_A": [3.0, 13.4], "doubts": ["Some of these results are doubtful; see the notes after them."], "results": {"r²SCAN": {"specific_resistance_fOhm_m2": 2.44, "conductance_per_fOhm_m2": 0.3141, "perfect_crystal's_ballistic_conductance_per_fOhm_m2": 1.34, "percent_of_channels_reflected": 76.5, "program's_estimate_of_the_k_sum's_error_in_the_conductance_percent": 0.8}, "PBEsol": {"specific_resistance_fOhm_m2": 2.28, "conductance_per_fOhm_m2": 0.3307, "perfect_crystal's_ballistic_conductance_per_fOhm_m2": 1.34, "percent_of_channels_reflected": 75.3, "program's_estimate_of_the_k_sum's_error_in_the_conductance_percent": 0.8}, "LAK": {"specific_resistance_fOhm_m2": 2.67, "conductance_per_fOhm_m2": 0.2924, "perfect_crystal's_ballistic_conductance_per_fOhm_m2": 1.33, "percent_of_channels_reflected": 78.0, "program's_estimate_of_the_k_sum's_error_in_the_conductance_percent": 0.8}}, "clean_boundary's_specific_resistance_fOhm_m2": {"r²SCAN": 1.81, "PBEsol": 1.7, "LAK": 1.95}, "added_resistance_fOhm_m2": {"r²SCAN": 0.63, "PBEsol": 0.58, "LAK": 0.72}, "added_as_percent_of_the_clean": {"r²SCAN": 35, "PBEsol": 34, "LAK": 37}, "agreement": "All 3 methods with a value have it raise the resistance, by 34% to 37%.", "in_r²SCAN": {"guest's_neighbours_within_1.25_times_its_shortest_bonds_A": {"Ru": [2.45, 2.45, 2.58, 2.58, 2.65, 2.65], "Al": [2.58, 2.82, 2.84, 2.98, 2.98]}, "widening_over_the_clean_boundary_A": -0.02, "grains'_slide_from_the_start_A": 0.35, "largest_change_in_a_distance_under_3.5_A_from_the_start_A": 0.43, "guest's_Bader_charge_e": "left out, as the program doubted its basins"}, "notes_on_the_results": {"doubts": ["In r²SCAN and PBEsol and LAK this cell or the clean one lacks the second, refined self-consistent run, so their difference is less sure.", "In the transmission's longer slab r²SCAN leaves a force of 0.16 eV/Å on a relaxed atom."]}}], "the_boundary": {"about": "In r²SCAN, for the clean boundary in the periodic bicrystal. A bond joins unlike atoms within 3.23 Å. An atom is disturbed if its neighbours lie, as a root mean square, over a tenth of the shortest bond from their places in either grain.", "lattice_constants_A": [2.983, 2.983, 2.983], "energy_J_m2": 1.198, "excess_volume_A3_per_A2": 0.22, "repeat's_area_A2": 39.8, "the_boundary's_plane_is": "no mirror or glide plane", "disturbed_atoms_per_nm2": 40.2, "net_bonds_missing_per_nm2": 15.1, "shortest_distances_A": {"bicrystal": {"Al–Al": 2.62, "Al–Ru": 2.42, "Ru–Ru": 2.56}, "bulk": {"Al–Al": 2.98, "Al–Ru": 2.58, "Ru–Ru": 2.98}}}, "structure_at_2.51_guests_per_nm2": {"guest's_place_among_the_atoms_between_counted_from_0": 32, "repeat_in_the_plane_A": [[2.983, 0.0, 0.0], [0.0, 13.3405, 0.0]], "lower_crystal": {"fills_the_heights_below_A": -0.252, "vectors_A": [[2.983, 0.0, 0.0], [0.0, 6.6703, 0.0], [0.0, -2.6681, 1.3341]], "atoms_A": [["Ru", 0.001, 5.155, 3.416], ["Al", 1.493, 4.488, 5.417]]}, "atoms_between_A": [["Al", 1.493, 1.82, 0.079], ["Al", 1.493, 8.49, 0.079], ["Ru", 0.001, 10.491, 0.745], ["Ru", 0.001, 3.821, 0.745], ["Al", 1.493, 12.494, 1.416], ["Al", 1.493, 5.824, 1.416], ["Ru", 0.001, 7.827, 2.083], ["Ru", 0.001, 1.157, 2.083], ["Al", 1.493, 9.833, 2.744], ["Al", 1.493, 3.163, 2.744], ["Ru", 0.001, 5.162, 3.42], ["Ru", 0.001, 11.832, 3.42], ["Al", 1.493, 7.168, 4.086], ["Al", 1.493, 0.497, 4.086], ["Ru", 0.001, 2.508, 4.744], ["Ru", 0.001, 9.179, 4.744], ["Al", 1.493, 4.5, 5.44], ["Al", 1.493, 11.17, 5.44], ["Ru", 0.001, 6.51, 6.08], ["Ru", 0.001, 13.18, 6.08], ["Al", 1.493, 1.847, 6.732], ["Al", 1.493, 8.517, 6.732], ["Ru", 0.001, 10.495, 7.446], ["Ru", 0.001, 3.824, 7.446], ["Al", 1.493, 5.818, 8.062], ["Al", 1.493, 12.488, 8.062], ["Ru", 0.001, 7.834, 8.735], ["Ru", 0.001, 1.164, 8.735], ["Al", 1.493, 9.759, 9.46], ["Al", 1.493, 3.089, 9.461], ["Ru", 0.001, 11.784, 10.093], ["Ru", 0.001, 5.114, 10.093], ["Al", 1.493, 7.163, 10.562], ["Al", 1.493, 0.493, 10.562], ["Ru", 0.001, 8.941, 11.85], ["Al", 1.493, 4.33, 11.852], ["Al", 1.493, 10.999, 11.852], ["Ru", 0.001, 2.271, 11.849], ["Al", 1.493, 7.168, 13.142], ["Al", 1.493, 0.497, 13.141], ["Ru", 0.001, 11.789, 13.61], ["Ru", 0.001, 5.119, 13.611], ["Al", 1.493, 9.765, 14.245], ["Al", 1.493, 3.095, 14.245], ["Ru", 0.002, 7.842, 14.968], ["Ru", 0.001, 1.172, 14.967], ["Al", 1.493, 5.828, 15.643], ["Al", 1.493, 12.498, 15.642], ["Ru", 0.001, 10.504, 16.259], ["Ru", 0.002, 3.833, 16.258], ["Al", 1.493, 8.526, 16.97], ["Al", 1.493, 1.856, 16.969], ["Ru", 0.001, 6.521, 17.624], ["Ru", 0.001, 13.191, 17.623], ["Al", 1.493, 4.512, 18.263], ["Al", 1.493, 11.182, 18.263], ["Ru", 0.001, 9.191, 18.96], ["Ru", 0.001, 2.52, 18.959], ["Al", 1.493, 7.179, 19.621], ["Al", 1.493, 0.509, 19.62], ["Ru", 0.001, 11.845, 20.282], ["Ru", 0.001, 5.174, 20.282], ["Al", 1.493, 9.848, 20.965], ["Al", 1.493, 3.178, 20.965], ["Ru", 0.001, 1.171, 21.621], ["Ru", 0.001, 7.841, 21.621], ["Al", 1.493, 12.507, 22.284], ["Al", 1.493, 5.836, 22.284], ["Ru", 0.001, 3.837, 22.969], ["Ru", 0.001, 10.507, 22.969]], "upper_crystal": {"fills_the_heights_above_A": 23.288, "vectors_A": [[-2.983, 0.0, 0.0], [0.0, -6.6703, 0.0], [0.0, 2.6681, 1.3341]], "atoms_A": [["Ru", 2.985, 1.176, 14.95], ["Al", 1.493, 1.843, 16.951]]}}, "run_times": ["r²SCAN relaxation between two leads, in our DFT code (110 atoms): 31 s on one H200.", "r²SCAN relaxation of a bicrystal and its third vector, in our DFT code, 2 runs (204 atoms): 55 to 117 s each on 32 vCPUs (AMD EPYC).", "r²SCAN relaxation between two leads, in our DFT code, 2 runs (110 to 330 atoms): 228 to 845 s each on 32 vCPUs (AMD EPYC 9755, Intel Xeon).", "r²SCAN transmission in our DFT code (474 atoms): 742 s on one H100.", "PBEsol transmission in our DFT code (474 atoms): 517 s on one H100.", "LAK transmission in our DFT code (474 atoms): 2,085 s on one H100.", "r²SCAN transmission in our DFT code, 2 runs (158 atoms): 1,518 to 2,943 s each on 32 vCPUs (AMD EPYC 9755, Intel Xeon).", "PBEsol transmission in our DFT code, 2 runs (158 atoms): 1,074 to 2,720 s each on 32 vCPUs (AMD EPYC 9755, Intel Xeon).", "LAK transmission in our DFT code, 2 runs (158 atoms): 971 to 1,657 s each on 32 vCPUs (AMD EPYC).", "r²SCAN relaxation of a bicrystal and its third vector, in our DFT code, 2 runs (68 atoms): 99 to 194 s each on 16 vCPUs (AMD EPYC 9755, Intel Xeon Platinum 8488C)."]}